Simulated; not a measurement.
{"material": "amorphous SiO₂/largely crystalline HfO₂ with an oxide layer of 50% In and 50% Sc", "family": "dipole layers between amorphous silica and largely crystalline hafnia", "design": {"dopant": "In", "codopant": "Sc", "share": 50}, "added_cations_1e14_per_cm2": {"In": 3.63, "Sc": 3.63}, "method": "Learned potentials made this structure. NEP89 quenched the two films, and PET-MAD relaxed them, and then, with every mass set to 25 u, melted the middle of the stack at 5000 K, held it at 3200 K for 4.5 ps, cooled it to 1400 K in 9 ps and then to 100 K, and relaxed it. r²SCAN at 500 eV (PAW, Γ point, dipole correction) then relaxed it for up to 12 steps, towards 0.12 eV/Å. Atoms tagged 0 stayed where the potentials put them, and those tagged 2 moved as one body. The undoped stacks' and crystalline oxides' values were calculated beforehand in the DFT code, with the same PAW files. A threshold shift is the vacuum step of a blank, which is the same stack with a layer of HfO₂, less this stack's.", "check_against_measurements": "This method missed its check: for six elements, differences between mean shifts were 0.32 V off, where 0.25 was allowed and predicting no change gives 0.44. That supports a large change's direction, and not its size. The other quantities are unchecked. No measured shift was compared for In. Measured with Sc alone, in other stacks: −0.05 V for a whole film of its oxide, with fixed charge taken out (Adachi et al., ECS Transactions 11(4), 157, 2007).", "limits": "There is no silicon channel, gate metal or fixed charge, and the layer was put at the interface by hand. The potentials have no explicit long-range electrostatics. PET-MAD's energies favour large dipoles more than r²SCAN's do, so it probably exaggerates differences between layers. The slab's free faces can set its gap. The melt's height is fixed by an assumed volume for each oxide, which the added thickness mostly repeats.", "note": "This is one small glass. Its step scatters from glass to glass by 0.6 to 1.2 V, depending on the layer, so only the mean of many is a prediction. A state's shares are as the DFT code divides it among the atoms, and another division would give other shares.", "zero_of_the_shifts": "The blank only adds HfO₂ to HfO₂, which should shift nothing, yet its vacuum step lies 0.26 ± 0.05 V from that of the stack with no layer, for an unknown cause. So the zero of these shifts is unsure by about that much, and those from the blank were mostly more negative than the measured ones. This layer's mean shift is negative from the blank and positive from the stack with no layer, so the calculation doesn't show which way it moves a threshold.", "threshold_shift_of_all_cells_V": {"mean": -0.08, "standard_error": 0.066, "cells": 127, "mean_from_the_stack_with_no_layer": 0.192}, "r2SCAN": {"vacuum_step_hafnia_less_silica_eV": -0.768, "slab_gap_eV": 3.69, "highest_filled_state_shares": {"O": 0.95, "Si": 0.0, "Hf": 0.05, "Sc": 0.0, "In": 0.0}, "lowest_empty_state_shares": {"O": 0.51, "Si": 0.04, "Hf": 0.02, "Sc": 0.11, "In": 0.32}, "threshold_shift_V": -0.647, "largest_force_left_eV_per_angstrom": 0.062, "dopants": {"In": {"effective_coordination_number": 4.33, "oxygen_bond_angstrom": 2.098, "share_of_its_oxygens_on_Si": 0.37, "share_of_its_oxygens_on_Hf": 0.63}, "Sc": {"effective_coordination_number": 4.21, "oxygen_bond_angstrom": 2.065, "share_of_its_oxygens_on_Si": 0.73, "share_of_its_oxygens_on_Hf": 0.4}}, "Si_O_Si_bridges": 39, "oxygens_on_one_Si": 18, "O_O_bonds": 0}, "structure_from_the_learned_potentials": {"cell_angstrom": [10.5, 10.5, 29.0], "elements": "O O O O O Si Si O Si Si Si O Si Si O O O Si O Si Si O O Si Si Si O O O O O Si O O O O O O O O Si O O O Si O O O O O O O O Si O O O Si Si O Si Si Si O Si O Si O O O O O Hf O O O Hf O Hf O O O O O O O Hf O O O Hf Hf O O O O Hf O O O O O O Hf Hf O Hf O Hf O O Hf O O Hf Hf O O Hf O Hf O Hf O Hf O Hf O O Hf O Hf O O Hf O O O O O O O Hf Hf Sc O In O Sc O In Sc In O O In Sc O O O O O O O", "tags": "10101100000011110010110100110001001100111010000101011100101101001011011021122222121211221221222121211111111222211122211221121112221212122121121111111111111111111111", "positions_angstrom": [[9.121, 8.092, 11.69], [6.463, 9.793, 5.355], [7.92, 5.477, 12.446], [7.145, 3.904, 5.736], [6.206, 7.672, 12.035], [9.349, 0.844, 9.144], [5.062, 9.721, 6.193], [4.737, 3.018, 6.279], [2.286, 0.317, 6.272], [1.471, 7.931, 7.542], [6.609, 5.971, 8.628], [3.157, 4.156, 8.009], [0.536, 3.154, 13.751], [8.663, 4.157, 11.826], [1.506, 8.067, 9.166], [1.308, 7.109, 14.438], [5.326, 6.929, 8.254], [5.747, 4.28, 6.47], [2.464, 5.803, 9.993], [3.699, 2.698, 7.469], [9.174, 9.709, 11.758], [3.617, 9.637, 16.486], [3.79, 0.089, 5.636], [1.598, 5.612, 15.063], [8.681, 3.822, 6.304], [6.807, 9.943, 8.622], [9.655, 10.205, 10.236], [3.993, 8.012, 10.404], [4.597, 8.189, 6.083], [6.177, 4.528, 8.021], [0.676, 4.201, 8.648], [3.694, 1.934, 10.161], [8.748, 3.639, 7.924], [8.982, 10.395, 5.416], [9.942, 3.733, 12.705], [6.624, 5.873, 10.223], [1.889, 9.407, 6.984], [8.011, 6.479, 7.907], [9.818, 2.224, 9.807], [7.63, 0.807, 9.13], [2.19, 4.396, 9.278], [4.516, 2.015, 8.688], [2.587, 10.069, 14.24], [9.978, 0.842, 7.632], [9.97, 1.032, 6.016], [5.452, 10.163, 7.732], [8.366, 7.775, 5.593], [4.79, 1.93, 11.39], [2.732, 6.909, 7.289], [1.887, 7.694, 11.787], [0.962, 0.732, 5.408], [2.834, 0.634, 10.622], [7.787, 10.449, 12.191], [2.443, 7.407, 10.341], [9.45, 2.54, 5.657], [2.49, 1.681, 7.146], [5.91, 5.337, 16.281], [7.912, 9.303, 5.934], [5.24, 8.699, 11.155], [6.271, 9.361, 10.03], [9.066, 6.73, 6.648], [6.514, 6.043, 11.832], [4.341, 6.862, 6.944], [4.889, 5.607, 6.039], [3.076, 0.429, 15.637], [9.337, 5.275, 5.966], [9.745, 3.72, 9.184], [4.933, 9.824, 12.303], [0.046, 7.358, 6.978], [2.639, 3.192, 10.278], [9.23, 4.663, 10.373], [7.828, 9.237, 7.568], [9.599, 9.35, 22.105], [7.629, 2.94, 11.629], [8.854, 0.504, 15.252], [0.212, 0.6, 21.826], [6.93, 7.599, 23.196], [5.779, 2.35, 23.635], [4.34, 2.348, 22.116], [2.971, 9.341, 23.578], [9.155, 4.051, 17.67], [0.527, 5.85, 23.641], [5.318, 5.285, 12.596], [5.78, 5.853, 23.635], [1.663, 0.945, 16.201], [4.716, 0.702, 18.122], [6.931, 4.1, 23.201], [2.97, 5.844, 23.589], [1.206, 4.877, 19.172], [0.212, 4.098, 21.829], [9.596, 2.35, 22.108], [2.864, 3.818, 19.447], [2.934, 0.598, 21.63], [5.46, 4.098, 21.82], [2.971, 2.34, 23.594], [0.571, 5.381, 16.244], [9.598, 5.85, 22.104], [9.321, 2.345, 20.081], [0.527, 2.347, 23.645], [6.954, 9.689, 19.124], [4.234, 2.394, 20.131], [4.245, 9.212, 19.891], [3.932, 7.534, 17.708], [3.2, 0.723, 19.494], [8.531, 9.155, 16.059], [6.438, 4.797, 19.225], [5.315, 9.218, 17.879], [5.461, 7.596, 21.81], [4.342, 5.846, 22.115], [2.937, 7.586, 21.63], [8.218, 2.354, 23.573], [8.012, 7.829, 19.444], [1.132, 7.416, 18.372], [3.139, 5.88, 15.503], [1.679, 7.595, 23.215], [1.678, 4.095, 23.221], [8.187, 4.1, 21.616], [9.405, 9.358, 19.957], [5.179, 5.722, 18.055], [8.187, 0.604, 21.616], [6.928, 0.6, 23.199], [9.07, 5.93, 19.75], [0.328, 0.459, 14.725], [8.218, 9.35, 23.566], [10.446, 5.775, 18.072], [4.092, 3.91, 17.829], [8.276, 0.675, 19.478], [2.935, 4.088, 21.637], [0.528, 9.348, 23.642], [4.344, 9.346, 22.107], [6.987, 2.56, 15.844], [1.68, 0.596, 23.217], [6.333, 7.405, 18.487], [0.215, 7.6, 21.821], [8.143, 3.933, 19.419], [5.78, 9.35, 23.629], [8.219, 5.854, 23.568], [3.842, 5.883, 19.842], [8.189, 7.598, 21.614], [6.482, 9.478, 16.204], [1.948, 2.117, 18.993], [5.458, 0.6, 21.814], [8.692, 2.248, 16.572], [2.829, 7.72, 19.436], [6.264, 8.992, 14.032], [9.298, 0.468, 17.744], [0.207, 7.765, 12.882], [0.139, 9.232, 15.897], [6.729, 1.333, 11.241], [10.221, 2.586, 15.062], [5.041, 5.659, 14.549], [3.063, 8.035, 15.406], [0.284, 9.39, 18.069], [7.354, 2.189, 18.436], [8.017, 8.251, 14.435], [5.297, 2.377, 16.964], [3.219, 0.654, 12.532], [4.186, 1.524, 15.282], [4.793, 7.788, 14.52], [1.885, 9.665, 19.255], [1.385, 1.825, 13.313], [1.542, 4.399, 14.001], [9.026, 7.859, 17.68], [10.357, 9.953, 12.913]]}, "structure_after_r2SCAN": {"cell_angstrom": [10.5, 10.5, 29.0], "elements": "O O O O O Si Si O Si Si Si O Si Si O O O Si O Si Si O O Si Si Si O O O O O Si O O O O O O O O Si O O O Si O O O O O O O O Si O O O Si Si O Si Si Si O Si O Si O O O O O Hf O O O Hf O Hf O O O O O O O Hf O O O Hf Hf O O O O Hf O O O O O O Hf Hf O Hf O Hf O O Hf O O Hf Hf O O Hf O Hf O Hf O Hf O Hf O O Hf O Hf O O Hf O O O O O O O Hf Hf Sc O In O Sc O In Sc In O O In Sc O O O O O O O", "tags": "10101100000011110010110100110001001100111010000101011100101101001011011021122222121211221221222121211111111222211122211221121112221212122121121111111111111111111111", "positions_angstrom": [[9.126, 7.982, 11.49], [6.463, 9.793, 5.355], [7.936, 5.44, 12.455], [7.145, 3.904, 5.736], [6.221, 7.61, 11.968], [9.339, 0.841, 9.128], [5.062, 9.721, 6.193], [4.737, 3.018, 6.279], [2.286, 0.317, 6.272], [1.471, 7.931, 7.542], [6.609, 5.971, 8.628], [3.157, 4.156, 8.009], [0.615, 3.006, 13.556], [8.676, 4.129, 11.805], [1.5, 8.063, 9.157], [1.323, 6.877, 14.277], [5.326, 6.929, 8.254], [5.747, 4.28, 6.47], [2.458, 5.787, 9.983], [3.699, 2.698, 7.469], [9.197, 9.591, 11.602], [3.661, 9.43, 16.252], [3.79, 0.089, 5.636], [1.67, 5.378, 14.839], [8.681, 3.822, 6.304], [6.807, 9.943, 8.622], [9.693, 10.141, 10.116], [3.964, 7.98, 10.417], [4.597, 8.189, 6.083], [6.177, 4.528, 8.021], [0.676, 4.201, 8.648], [3.704, 1.923, 10.152], [8.748, 3.639, 7.924], [8.982, 10.395, 5.416], [9.991, 3.7, 12.621], [6.708, 5.838, 10.192], [1.889, 9.407, 6.984], [8.011, 6.479, 7.907], [9.81, 2.212, 9.807], [7.618, 0.804, 9.144], [2.189, 4.38, 9.278], [4.516, 2.015, 8.688], [2.566, 9.865, 14.037], [9.978, 0.842, 7.632], [9.97, 1.032, 6.016], [5.452, 10.163, 7.732], [8.366, 7.775, 5.593], [4.787, 1.933, 11.39], [2.732, 6.909, 7.289], [1.805, 7.651, 11.765], [0.962, 0.732, 5.408], [2.9, 0.584, 10.57], [7.831, 10.352, 12.054], [2.407, 7.387, 10.343], [9.45, 2.54, 5.657], [2.49, 1.681, 7.146], [6.025, 5.08, 16.013], [7.912, 9.303, 5.934], [5.248, 8.645, 11.104], [6.274, 9.272, 9.976], [9.066, 6.73, 6.648], [6.552, 5.994, 11.777], [4.341, 6.862, 6.944], [4.889, 5.607, 6.039], [3.122, 0.208, 15.401], [9.337, 5.275, 5.966], [9.749, 3.708, 9.18], [5.011, 9.784, 12.251], [0.046, 7.358, 6.978], [2.63, 3.163, 10.264], [9.214, 4.653, 10.353], [7.828, 9.237, 7.568], [9.65, 9.135, 21.759], [7.645, 2.914, 11.635], [8.91, 0.344, 14.965], [0.262, 0.385, 21.48], [6.981, 7.384, 22.85], [5.83, 2.135, 23.289], [4.39, 2.133, 21.77], [3.022, 9.126, 23.232], [9.187, 3.862, 17.353], [0.578, 5.635, 23.295], [5.315, 5.19, 12.396], [5.83, 5.638, 23.289], [1.745, 0.769, 16.0], [4.773, 0.523, 17.782], [6.982, 3.885, 22.855], [3.02, 5.629, 23.243], [1.273, 4.726, 18.858], [0.263, 3.883, 21.483], [9.647, 2.135, 21.762], [2.903, 3.609, 19.119], [2.985, 0.383, 21.284], [5.51, 3.883, 21.474], [3.021, 2.125, 23.248], [0.607, 5.059, 15.958], [9.648, 5.635, 21.758], [9.358, 2.123, 19.731], [0.578, 2.132, 23.299], [6.986, 9.46, 18.85], [4.284, 2.178, 19.779], [4.298, 8.99, 19.53], [3.99, 7.311, 17.389], [3.24, 0.525, 19.151], [8.602, 9.001, 15.82], [6.493, 4.603, 18.93], [5.361, 9.006, 17.599], [5.512, 7.381, 21.464], [4.393, 5.631, 21.769], [2.988, 7.371, 21.284], [8.269, 2.138, 23.227], [8.057, 7.606, 19.124], [1.219, 7.22, 17.955], [3.19, 5.67, 15.319], [1.73, 7.38, 22.869], [1.728, 3.88, 22.875], [8.238, 3.885, 21.27], [9.454, 9.151, 19.613], [5.238, 5.51, 17.757], [8.238, 0.389, 21.27], [6.979, 0.385, 22.853], [9.13, 5.715, 19.426], [0.396, 0.309, 14.499], [8.269, 9.135, 23.22], [10.488, 5.578, 17.751], [4.128, 3.709, 17.492], [8.296, 0.467, 19.152], [2.985, 3.872, 21.291], [0.579, 9.132, 23.296], [4.395, 9.131, 21.761], [7.02, 2.36, 15.477], [1.73, 0.381, 22.871], [6.407, 7.198, 18.119], [0.266, 7.385, 21.475], [8.19, 3.729, 19.097], [5.83, 9.135, 23.283], [8.27, 5.639, 23.222], [3.91, 5.666, 19.515], [8.24, 7.383, 21.268], [6.556, 9.34, 15.935], [1.974, 1.917, 18.694], [5.508, 0.385, 21.468], [8.71, 2.065, 16.264], [2.871, 7.485, 19.102], [6.305, 8.844, 13.882], [9.319, 0.249, 17.429], [0.094, 7.616, 12.844], [0.196, 9.054, 15.616], [6.723, 1.306, 11.31], [10.314, 2.413, 14.857], [5.063, 5.475, 14.353], [3.077, 7.812, 15.215], [0.343, 9.195, 17.784], [7.384, 1.987, 18.097], [8.118, 8.092, 14.195], [5.35, 2.195, 16.632], [3.29, 0.6, 12.491], [4.228, 1.264, 14.902], [4.838, 7.609, 14.368], [1.934, 9.434, 18.989], [1.42, 1.67, 13.078], [1.709, 4.18, 13.762], [9.1, 7.635, 17.378], [10.382, 9.808, 12.741]]}, "run_times": ["melt and quench of 2 cells with the learned potential PET-MAD, 64 runs (164 atoms): 2,557 to 7,213 s each on 4 vCPUs (AMD EPYC, Intel Xeon).", "r²SCAN relaxation, 128 runs (164 atoms): 101 to 719 s each on 16 vCPUs (AMD EPYC, Intel Xeon).", "HSE06 single point, 4 runs (164 atoms): 594 to 761 s each on 16 vCPUs (AMD EPYC, Intel Xeon)."]}